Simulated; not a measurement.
{"formula": "Ca3LaAs3", "space_group": "P2_13", "property": "dielectric response", "method": {"name": "r²SCAN perturbation theory for the field, and r²SCAN+rVV10 finite displacements for the vibrations, at 0 K", "program": "dft", "known_error": "In our tests against measurements, in r²SCAN, electronic permittivities of main-group and closed-shell compounds were typically 4% too high (65 crystals), and static ones from 20 to 40 were 16% off (20, mostly measured at room temperature)."}, "notes": ["In our tests on crystals that have gaps under 1.5 eV and no Pb or Bi, the electronic permittivity was up to 40% off.", "The indices and the reflectance, at normal incidence, hold well below the gap and above the vibrations, and the polarisability is by Clausius and Mossotti's relation.", "Tensors have x along a and y in the plane of a and b, and a Born tensor is that of the atom at its site's listed position, with a row for each direction of the field. An element's sites are numbered in the structure's order.", "The listed frequencies are harmonic, at Γ and transverse, with each degenerate set given once. Stability away from Γ wasn't calculated.", "The static permittivity is for a cell that keeps its shape, so it leaves out any part from a piezoelectric strain.", "The remaining notes are on the crystal's structure and ground state.", "The gap in r²SCAN+rVV10 is typically 20 to 30% too narrow, by our tests."], "caution": "Some of these results are doubtful; see the notes after them.", "values": {"static_permittivity": 22.9, "electronic_permittivity": 10.0, "ionic_permittivity": 12.9, "refractive_index": 3.17, "principal_refractive_indices": [3.168, 3.168, 3.168], "birefringence": 0.0, "reflectance_below_the_gap": 0.271, "electronic_polarisability_Å3_per_formula_unit": 32.7, "static_permittivity_tensor": [[22.9, 0, 0], [0, 22.9, 0], [0, 0, 22.9]], "electronic_permittivity_tensor": [[10.0, 0, 0], [0, 10.0, 0], [0, 0, 10.0]], "born_charges_e": [{"site": "Ca1", "mean": 2.14, "tensor": [[2.14, 0.25, 0.23], [0.23, 2.14, 0.25], [0.25, 0.23, 2.14]]}, {"site": "Ca2", "mean": 2.21, "tensor": [[2.21, 0.01, 0.14], [0.14, 2.21, 0.01], [0.01, 0.14, 2.21]]}, {"site": "Ca3", "mean": 2.34, "tensor": [[2.34, 0.07, 0.08], [0.08, 2.34, 0.07], [0.07, 0.08, 2.34]]}, {"site": "La", "mean": 4.02, "tensor": [[4.02, 0.16, 0.26], [0.26, 4.02, 0.16], [0.16, 0.26, 4.02]]}, {"site": "As", "mean": -3.57, "tensor": [[-4.05, 0.17, 0.39], [0.3, -3.17, -0.27], [0.4, -0.11, -3.49]]}], "infrared_active_frequencies_cm-1": [69, 74, 92, 93, 102, 112, 123, 126, 151, 163, 167, 168, 171, 179, 182, 188, 196, 208, 215, 222], "permittivity_that_each_adds": [0.02, 0.02, 0.01, 0.0, 5.98, 0.13, 0.18, 0.02, 0.88, 0.09, 0.9, 0.06, 0.1, 0.78, 3.0, 0.19, 0.18, 0.33, 0.01, 0.01], "other_optical_frequencies_cm-1": [60, 78, 79, 102, 107, 124, 134, 163, 172, 172, 183, 192, 192, 219], "highest_polar_longitudinal_frequency_cm-1": 240}, "structure": {"cell": {"a": 9.005}, "sites": [["Ca", "4a", 0.0665, 0.0665, 0.0665], ["Ca", "4a", 0.5704, 0.5704, 0.5704], ["Ca", "4a", 0.8146, 0.8146, 0.8146], ["La", "4a", 0.3165, 0.3165, 0.3165], ["As", "12b", 0.0006, 0.7499, 0.1237]], "relaxed_in": "r²SCAN+rVV10", "starting_structure": "a calculated one from the Alexandria database"}, "ground_state": {"method": "r²SCAN+rVV10", "program": "dft", "energy_above_hull_meV_per_atom": 0, "magnetic_order": "none"}, "notes_on_the_results": {"notes": ["The least direct gap is only 1.41 eV in r²SCAN+rVV10, whose gaps are usually too narrow, so the electronic permittivity and the figures that grow with it may be too large. In our tests r²SCAN's ε∞ was 7% above measurement in GaAs, but 29% in Cu₂O, whose band edge has d states.", "Of the 12.9 that the ions add to the mean permittivity, 5.98 comes from the vibration at 102 cm⁻¹ (kinetic energy 59% As and 34% La) and 3.00 from that at 182 cm⁻¹ (50% Ca and 48% As). The polar vibrations' mean frequency, weighted by what each adds and taken over inverse squares, is 126 cm⁻¹.", "The lowest optical vibration's kinetic energy is 60% La, 23% As and 17% Ca, and the highest one's 83% Ca and 16% As."]}, "run_times": {"this_property": ["r²SCAN+rVV10 finite-difference Γ-point phonons with their ground state (28 atoms, 32 k-points): 5.3 min on 16 vCPUs (Intel Xeon).", "r²SCAN DFPT permittivity and Born charges with their ground state (28 atoms, 32 k-points, further k-points of its own for the field's response): 50 s on 16 vCPUs (Intel Xeon).", "Together these used 98 vCPU-minutes."]}}